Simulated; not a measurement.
{"formula": "BaAgF5", "space_group": "C2/c", "property": "refractive index and optical absorption", "method": {"name": "r²SCAN by independent particles, moved to HSE06's gap, without excitons, local fields, phonons or spin–orbit coupling", "program": "dft", "known_error": "In our tests on 54 crystals with direct gaps over 1.2 eV, it missed the refractive index measured below the gap by 3% on average, while Abbe numbers were about a quarter too high, and absorption near the edge was often only half the measured."}, "notes": ["The onsets share the error of HSE06's gap. In our one test on a compound with trivalent Cu, Ag or Au, the mixed-valent AgO, HSE06's gap was a few tenths of an eV narrower than the measured one, though it often overstates other metals' gaps between d levels.", "Coordinates of k are in the reciprocal axes of the conventional cell.", "The remaining notes are on the crystal's structure and ground state.", "In our tests on oxides and fluorides of Cu or Ag that is beyond divalent, the gap in r²SCAN was typically 45 to 65% narrower than HSE06's, which may itself be too wide."], "caution": "Some of these results are doubtful; see the notes after them.", "values": {"refractive_index_at_long_wavelengths": 1.76, "electronic_permittivity": 3.11, "refractive_index_at_589_nm": 1.85, "refractive_index_at_589_nm_by_polarisation": {"at 15° from c": 1.54, "along b": 1.96, "at 38° from a": 2.03}, "birefringence_at_long_wavelengths": 0.374, "birefringence_at_589_nm": 0.492, "abbe_number": null, "onset_of_direct_absorption_at_1_per_μm_eV": 3.14, "onset_above_band_gap_eV": 1.06, "onset_of_direct_absorption_at_10_per_μm_eV": 3.21, "direct_absorption_at_589_nm_per_μm": 0.11, "efficiency_of_an_ideal_solar_cell_0.5_μm_thick_by_direct_absorption_percent": 5.2}, "structure": {"cell": {"a": 8.69, "b": 5.386, "c": 9.977, "beta": 113.69}, "sites": [["Ag", "4a", 0, 0, 0], ["Ba", "4e", 0, 0.471, 0.25], ["F", "4e", 0, 0.9672, 0.25], ["F", "8f", 0.1255, 0.3075, 0.5512], ["F", "8f", 0.1952, 0.1926, 0.1189]], "relaxed_in": "r²SCAN", "starting_structure": "a calculated one from the Alexandria database"}, "ground_state": {"method": "r²SCAN", "program": "dft", "energy_above_hull_meV_per_atom": 35, "magnetic_order": "none"}, "notes_on_the_results": {"notes": ["Every transition is moved up by 1.46 eV, which makes the least direct gap 2.09 eV, as in HSE06. That is also its band gap, to within 0.02 eV.", "The transition across r²SCAN's least direct gap, at a point near k = (0, 0.51, 0), is forbidden or nearly so: its Kane energy 2|p|²/m is under 0.01 eV. No transition at that point up to 3.0 eV higher has a mean Kane energy of 1 eV.", "Direct absorption that is under 1 per μm, but can still matter in a thick piece, begins at the least direct gap of 2.09 eV.", "Some polarisation reaches 1 per μm at 3.12 eV, and at 4.16 eV all of them do, a spread of 1.04 eV. The first polarisation lies at 34° from a and the last at 16° from c, 84° apart.", "Up to 9 eV, the mean ε₂, smoothed by 0.1 eV, has peaks of 3.6 at 3.3 eV, 0.70 at 4.0 eV, 2.5 at 5.4 eV and 8.3 at 6.3 eV.", "Light of 589 nm lies above the direct gap, so the index there is the real part of a complex one, which we haven't tested and which can change fast with the wavelength. The mean index rises by 0.0806 from 656 to 486 nm, for an Abbe number of 10.6, which doesn't count, since the crystal absorbs at or near those wavelengths.", "Sunlight (AM1.5G) offers 12.8 mA/cm² above the band gap of 2.08 eV, of which a film 500 nm thick on a mirror, with no reflection at its front, absorbs 3.2. With only the radiative loss of a perfect absorber with that gap, a film's efficiency would be 5.2%. That is as uncertain as the absorption near the edge.", "The shift exceeds the gap that it corrects, so the strength of the absorption near the edge is uncertain.", "In hindsight, the test on AgO probably shows no error of HSE06's.", "The remaining notes are on the crystal's structure and ground state.", "Another structure of this formula, one built by analogy with a form of BaYF₅, in space group P-1, lies 28 meV per atom below the crystal."]}, "run_times": {"this_property": ["HSE06 single point with band energies (14 atoms, 75 k-points, bands at 9 k-points): 31 s on 16 vCPUs (AMD EPYC).", "r²SCAN single point with independent-particle optics (14 atoms, 147 k-points, 119 bands, k·p interpolation between the k-points): 67 s on 4 vCPUs (AMD EPYC).", "r²SCAN single point with independent-particle optics (14 atoms, 147 k-points, 1 k-point for the optics, 29 empty bands): 24 s on 4 vCPUs (AMD EPYC).", "Together these used 14 vCPU-minutes."]}}